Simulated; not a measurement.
{"series": "Wet etching of GeF₃–SnH₃, with 3 further water molecules", "what_changes": "the etchant", "about": "These values are gathered from the members' own records, and the series may have further members that aren't given here. A pair of members is compared in the methods that have both. The methods disagree on it if two put it in opposite orders, each by more than any stated margin, and it's otherwise too close to tell if one is within that margin. Signs are counted likewise. A percentage is null where the mean size is within the margin. Agreement between methods doesn't show that they're right.", "quantities": [{"quantity": "the free-energy barrier at 25 °C, in kJ/mol, as the largest rise from the separate reactants, their complex or an intermediate", "methods_and_checks": ["Each cluster is a free molecule, whose name gives the bond that breaks after a dash, or as atoms 1 and 2 of its SMILES, and one step's rate isn't a film's etch rate. The functionals' values are def2-TZVPD single points by PySCF 2.15.1, in SMD water unless another continuum is named, on B3LYP-D4's structures, which a learned potential proposed, and with B3LYP-D4's vibrations. Any CCSD(T) is Psi4 1.11's DLPNO, with MP2's correction to the basis limit and ωB97M-V's solvation. The separate reactants are the cluster alone, and the etchant with its waters, each at 1 mol/L but for water, which is pure. Every method's barrier is along the path whose top is the lowest found by ωB97M-V, though it may start from a minimum beside that path, and every method's highest free energy is on that same path, which needn't be the lowest by the other methods. These calculations missed their check against measurements. ωB97M-V's barriers are 13 kJ/mol (17%) off on average for molecules in water, and order 49 of 53 clearly different pairs rightly, but its differences are about as far off as the measured ones are large. Against films' etch rates it's 27 kJ/mol (30%) off for Si, Ge and their compounds, and 44 (54%) too low for metals' oxides. It orders only 24 of 35 clear pairs of films rightly, and wrongly makes nitride faster than silica in dilute HF, and Ge slower than Si in H₂O₂.", {"for": ["OH⁻"], "about": "Water's own path also runs in such a bath, so a barrier above water's doesn't mean that this etchant slows the step."}, {"for": ["H₂O₂, as an oxidant", "HO₂⁻, as an oxidant", "peracetic acid, as an oxidant"], "about": "In our oxidations by peroxides, ωB97M-V is on average 14 kJ/mol (about 12% of the barrier) above CCSD(T) at 100 highest saddles whose O–O is over 1.7 Å, by up to 49, but on average level with it at 292 shorter ones. So a barrier with a long O–O is probably too high, and its choice between two mechanisms with unlike O–O lengths is unreliable."}, {"for": ["H₂O₂, as an oxidant", "HO₂⁻, as an oxidant", "peracetic acid, as an oxidant"], "about": "The products' complex is the lowest oxidised form that was found, which may lie further steps beyond the last saddle."}], "members": [{"member": "water", "note": "Associative.", "ωB97M-V": 171.8, "PBE0-D3(BJ)": 162.8, "r²SCAN-D4": 139.8, "LC-ωPBE-D3(BJ)": 181.1, "ωB97M-V in C-PCM": 175.6}, {"member": "OH⁻", "note": "Associative.", "ωB97M-V": 103.9, "PBE0-D3(BJ)": 100.3, "r²SCAN-D4": 88.3, "LC-ωPBE-D3(BJ)": 118.9, "ωB97M-V in C-PCM": 99.3}, {"member": "HF", "note": "Associative.", "ωB97M-V": 187.6, "PBE0-D3(BJ)": 182.9, "r²SCAN-D4": 158.7, "LC-ωPBE-D3(BJ)": 201.2, "ωB97M-V in C-PCM": 189.2}, {"member": "F⁻", "note": "Associative.", "ωB97M-V": 117.3, "PBE0-D3(BJ)": 115.7, "r²SCAN-D4": 100.4, "LC-ωPBE-D3(BJ)": 131.4, "ωB97M-V in C-PCM": 103.0}, {"member": "HF₂⁻", "note": "Associative. Its record lists a doubt.", "ωB97M-V": 124.9, "PBE0-D3(BJ)": 120.2, "r²SCAN-D4": 94.8, "LC-ωPBE-D3(BJ)": 144.3, "ωB97M-V in C-PCM": 105.4}, {"member": "H₂O₂, as an oxidant", "note": "Oxidation in several steps.", "ωB97M-V": 95.8, "LC-ωPBE-D3(BJ)": 127.1, "ωB97M-V in C-PCM": 100.6}, {"member": "HO₂⁻, as an oxidant", "note": "Oxidation in several steps. Its record lists a doubt.", "ωB97M-V": 81.8, "PBE0-D3(BJ)": 71.5, "r²SCAN-D4": 69.9, "LC-ωPBE-D3(BJ)": 105.7, "ωB97M-V in C-PCM": 89.2}, {"member": "peracetic acid, as an oxidant", "note": "Oxidation in several steps. Its record lists a doubt.", "ωB97M-V": 80.2, "r²SCAN-D4": 68.1, "LC-ωPBE-D3(BJ)": 109.1, "ωB97M-V in C-PCM": 72.3}]}, {"quantity": "the path's highest free energy above the separate reactants at 25 °C, in kJ/mol", "methods_and_checks": ["Each cluster is a free molecule, whose name gives the bond that breaks after a dash, or as atoms 1 and 2 of its SMILES, and one step's rate isn't a film's etch rate. The functionals' values are def2-TZVPD single points by PySCF 2.15.1, in SMD water unless another continuum is named, on B3LYP-D4's structures, which a learned potential proposed, and with B3LYP-D4's vibrations. Any CCSD(T) is Psi4 1.11's DLPNO, with MP2's correction to the basis limit and ωB97M-V's solvation. The separate reactants are the cluster alone, and the etchant with its waters, each at 1 mol/L but for water, which is pure. Every method's barrier is along the path whose top is the lowest found by ωB97M-V, though it may start from a minimum beside that path, and every method's highest free energy is on that same path, which needn't be the lowest by the other methods. These calculations missed their check against measurements. ωB97M-V's barriers are 13 kJ/mol (17%) off on average for molecules in water, and order 49 of 53 clearly different pairs rightly, but its differences are about as far off as the measured ones are large. Against films' etch rates it's 27 kJ/mol (30%) off for Si, Ge and their compounds, and 44 (54%) too low for metals' oxides. It orders only 24 of 35 clear pairs of films rightly, and wrongly makes nitride faster than silica in dilute HF, and Ge slower than Si in H₂O₂.", {"for": ["OH⁻"], "about": "Water's own path also runs in such a bath, so a barrier above water's doesn't mean that this etchant slows the step."}, {"for": ["H₂O₂, as an oxidant", "HO₂⁻, as an oxidant", "peracetic acid, as an oxidant"], "about": "In our oxidations by peroxides, ωB97M-V is on average 14 kJ/mol (about 12% of the barrier) above CCSD(T) at 100 highest saddles whose O–O is over 1.7 Å, by up to 49, but on average level with it at 292 shorter ones. So a barrier with a long O–O is probably too high, and its choice between two mechanisms with unlike O–O lengths is unreliable."}, {"for": ["H₂O₂, as an oxidant", "HO₂⁻, as an oxidant", "peracetic acid, as an oxidant"], "about": "The products' complex is the lowest oxidised form that was found, which may lie further steps beyond the last saddle."}], "members": [{"member": "water", "ωB97M-V": 171.8, "PBE0-D3(BJ)": 162.8, "r²SCAN-D4": 139.8, "LC-ωPBE-D3(BJ)": 181.1, "ωB97M-V in C-PCM": 175.6}, {"member": "OH⁻", "ωB97M-V": 51.2, "PBE0-D3(BJ)": 53.4, "r²SCAN-D4": 37.3, "LC-ωPBE-D3(BJ)": 67.7, "ωB97M-V in C-PCM": 46.6}, {"member": "HF", "ωB97M-V": 187.6, "PBE0-D3(BJ)": 182.9, "r²SCAN-D4": 158.7, "LC-ωPBE-D3(BJ)": 201.2, "ωB97M-V in C-PCM": 189.2}, {"member": "F⁻", "ωB97M-V": 116.4, "PBE0-D3(BJ)": 115.7, "r²SCAN-D4": 93.7, "LC-ωPBE-D3(BJ)": 131.4, "ωB97M-V in C-PCM": 84.2}, {"member": "HF₂⁻", "ωB97M-V": 124.9, "PBE0-D3(BJ)": 120.2, "r²SCAN-D4": 94.8, "LC-ωPBE-D3(BJ)": 144.3, "ωB97M-V in C-PCM": 104.8}, {"member": "H₂O₂, as an oxidant", "ωB97M-V": 95.6, "LC-ωPBE-D3(BJ)": 127.1, "ωB97M-V in C-PCM": 91.3}, {"member": "HO₂⁻, as an oxidant", "ωB97M-V": 67.8, "PBE0-D3(BJ)": 71.5, "r²SCAN-D4": 69.9, "LC-ωPBE-D3(BJ)": 86.0, "ωB97M-V in C-PCM": 89.2}, {"member": "peracetic acid, as an oxidant", "ωB97M-V": 79.8, "r²SCAN-D4": 68.1, "LC-ωPBE-D3(BJ)": 109.1, "ωB97M-V in C-PCM": 69.1}]}, {"quantity": "the free energy of the whole reaction with the neutral reagent, between separate molecules with no explicit water at 25 °C, in kJ/mol", "methods_and_checks": ["Each cluster is a free molecule, whose name gives the bond that breaks after a dash, or as atoms 1 and 2 of its SMILES, and one step's rate isn't a film's etch rate. The functionals' values are def2-TZVPD single points by PySCF 2.15.1, in SMD water unless another continuum is named, on B3LYP-D4's structures, which a learned potential proposed, and with B3LYP-D4's vibrations. Any CCSD(T) is Psi4 1.11's DLPNO, with MP2's correction to the basis limit and ωB97M-V's solvation. The separate reactants are the cluster alone, and the etchant with its waters, each at 1 mol/L but for water, which is pure.", "Against eight measured equilibria, ωB97M-V's net reactions are 28 kJ/mol (109%) too favourable for the four in which HF replaces a borate's OH, and 6 (47%) off on average for the rest.", {"for": ["HF"], "about": "Against the NBS tables (Wagman et al., J. Phys. Chem. Ref. Data 11, Suppl. 2, 1982), ωB97M-V in SMD hydrates a lone HF 14 kJ/mol (43%) too weakly, and a water 4 kJ/mol (16%) too strongly, which by itself makes the side with HF too high."}], "members": [{"member": "water", "ωB97M-V": 50.0, "PBE0-D3(BJ)": 55.5, "r²SCAN-D4": 43.6, "LC-ωPBE-D3(BJ)": 45.9, "CCSD(T)": 48.6, "ωB97M-V in C-PCM": 32.6}, {"member": "HF", "ωB97M-V": 54.8, "PBE0-D3(BJ)": 61.5, "r²SCAN-D4": 45.8, "LC-ωPBE-D3(BJ)": 51.1, "CCSD(T)": 56.0, "ωB97M-V in C-PCM": 40.8}, {"member": "H₂O₂, as an oxidant", "ωB97M-V": -318.7, "PBE0-D3(BJ)": -307.5, "r²SCAN-D4": -321.5, "LC-ωPBE-D3(BJ)": -325.0, "CCSD(T)": -337.5, "ωB97M-V in C-PCM": -325.7}, {"member": "peracetic acid, as an oxidant", "ωB97M-V": -322.1, "PBE0-D3(BJ)": -308.5, "r²SCAN-D4": -315.3, "LC-ωPBE-D3(BJ)": -329.4, "CCSD(T)": -338.1, "ωB97M-V in C-PCM": -327.1}], "agreement": {"margin": 4.0, "all methods": {"on_each_member's_sign": {"agree": 4, "disagree": 0}, "on_each_pair's_order": {"agree": 4, "disagree": 1, "too_close_to_tell": 1}}, "PBE0-D3(BJ) against ωB97M-V": {"on_each_member's_sign": {"agree": 4, "disagree": 0}, "on_each_pair's_order": {"agree": 5, "disagree": 0, "too_close_to_tell": 1}, "mean_difference": 9.25, "mean_absolute_difference_as_percent_of_the_mean_size": 5.0, "mean_absolute_difference_in_changes_between_members_as_percent_of_their_mean_size": 1.9}, "r²SCAN-D4 against ωB97M-V": {"on_each_member's_sign": {"agree": 4, "disagree": 0}, "on_each_pair's_order": {"agree": 4, "disagree": 0, "too_close_to_tell": 2}, "mean_difference": -2.85, "mean_absolute_difference_as_percent_of_the_mean_size": 3.4, "mean_absolute_difference_in_changes_between_members_as_percent_of_their_mean_size": 3.4}, "LC-ωPBE-D3(BJ) against ωB97M-V": {"on_each_member's_sign": {"agree": 4, "disagree": 0}, "on_each_pair's_order": {"agree": 5, "disagree": 0, "too_close_to_tell": 1}, "mean_difference": -5.35, "mean_absolute_difference_as_percent_of_the_mean_size": 2.9, "mean_absolute_difference_in_changes_between_members_as_percent_of_their_mean_size": 0.9}, "CCSD(T) against ωB97M-V": {"on_each_member's_sign": {"agree": 4, "disagree": 0}, "on_each_pair's_order": {"agree": 5, "disagree": 0, "too_close_to_tell": 1}, "mean_difference": -8.75, "mean_absolute_difference_as_percent_of_the_mean_size": 5.0, "mean_absolute_difference_in_changes_between_members_as_percent_of_their_mean_size": 5.0}, "ωB97M-V in C-PCM against ωB97M-V": {"on_each_member's_sign": {"agree": 4, "disagree": 0}, "on_each_pair's_order": {"agree": 5, "disagree": 0, "too_close_to_tell": 1}, "mean_difference": -10.8, "mean_absolute_difference_as_percent_of_the_mean_size": 5.8, "mean_absolute_difference_in_changes_between_members_as_percent_of_their_mean_size": 2.9}}}]}